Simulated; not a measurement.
{"material": "amorphous Zn₅₀Ge₂₈W₁₇Al₅ oxide", "nominal_atomic_percent": {"Al": 1.89, "Ge": 10.59, "O": 62.19, "W": 6.43, "Zn": 18.9}, "how_its_cells_were_made": "The learned potential PET-MAD-S 1.6 cooled 6 melts of about 100 atoms (starting temperature 3000 to 3500 K) at 67 to 77 K/ps, with its pressure corrected to DFT's, to 45% of their starting temperature, and then to 300 K in a few ps. VASP, in r²SCAN+rVV10 without spin, then relaxed each glass's atoms and volume at 0 K. Springs kept the hot anions from pairing. So fast a quench leaves more disorder than a real glass has, and the composition may really crystallise or unmix.", "cell": "Number 2 of 6. One cell's values scatter about the glass's.", "atoms_in_the_cell": {"Al": 2, "Ge": 10, "O": 63, "W": 7, "Zn": 19}, "structure": {"method": "A learned potential's quench, last relaxed in r²SCAN+rVV10 by our DFT code.", "cubic_cell_side_angstrom": 10.919, "positions_angstrom": {"Al": [[10.13, 0.19, 2.7], [1.42, 2.1, 9.0]], "Ge": [[0.3, 9.07, 7.27], [6.13, 7.45, 0.43], [1.49, 7.7, 2.04], [7.63, 6.8, 8.68], [4.27, 3.04, 10.03], [8.72, 0.03, 7.01], [6.69, 1.71, 6.48], [3.98, 0.73, 7.91], [7.78, 10.56, 4.07], [6.03, 4.21, 7.64]], "O": [[0.31, 2.5, 6.02], [10.68, 3.9, 0.41], [2.63, 6.98, 0.86], [3.21, 7.21, 9.19], [6.71, 0.83, 0.51], [9.54, 1.28, 1.24], [9.8, 4.98, 7.49], [8.9, 1.32, 9.52], [6.39, 9.93, 3.17], [0.29, 5.03, 5.23], [3.97, 0.08, 2.16], [7.64, 8.01, 1.08], [1.87, 4.8, 7.48], [4.99, 4.98, 3.75], [4.43, 9.94, 8.08], [9.42, 9.69, 10.53], [1.01, 6.66, 3.31], [4.66, 1.39, 9.45], [5.05, 4.36, 9.18], [7.69, 3.67, 2.29], [7.17, 5.5, 7.61], [8.55, 1.17, 3.5], [6.78, 2.65, 8.11], [1.51, 9.93, 6.45], [0.24, 0.79, 3.98], [2.82, 3.8, 4.97], [7.73, 8.23, 7.69], [4.72, 2.25, 3.81], [10.09, 10.37, 7.87], [0.11, 3.11, 8.56], [0.4, 10.6, 1.41], [4.03, 7.44, 3.42], [10.45, 7.78, 6.44], [0.78, 8.41, 8.89], [2.36, 1.3, 7.77], [9.38, 6.05, 1.77], [2.15, 1.68, 1.42], [3.06, 7.38, 6.16], [2.11, 9.23, 2.59], [5.05, 8.82, 0.44], [2.52, 3.12, 9.99], [7.09, 0.1, 7.77], [9.02, 6.5, 9.65], [2.6, 4.34, 2.19], [5.76, 8.23, 5.7], [0.38, 7.87, 0.62], [4.81, 1.57, 6.63], [5.58, 5.98, 1.15], [2.67, 10.01, 10.75], [8.59, 1.65, 6.33], [10.32, 3.66, 3.08], [9.09, 9.69, 3.03], [6.51, 0.51, 5.14], [4.62, 4.78, 6.66], [4.89, 3.19, 0.73], [8.53, 9.87, 5.6], [8.27, 4.06, 10.85], [6.38, 3.38, 5.79], [0.89, 5.73, 9.75], [6.18, 7.21, 9.6], [0.72, 0.83, 9.97], [8.71, 6.94, 4.39], [3.68, 9.97, 4.9]], "W": [[4.58, 3.76, 4.91], [9.34, 4.3, 1.64], [0.32, 4.17, 6.87], [1.57, 7.25, 10.06], [2.29, 10.73, 1.4], [9.98, 0.44, 10.58], [4.1, 8.24, 5.0]], "Zn": [[6.89, 1.31, 9.6], [4.09, 8.97, 9.71], [6.14, 9.33, 7.3], [5.78, 10.35, 1.35], [8.34, 7.83, 2.83], [1.56, 3.54, 0.77], [3.33, 6.01, 7.51], [1.07, 0.67, 5.7], [7.61, 1.78, 1.84], [8.43, 7.84, 5.97], [9.7, 4.44, 9.49], [9.36, 7.79, 0.12], [3.72, 2.61, 2.19], [9.9, 2.27, 4.54], [1.35, 4.59, 3.66], [4.9, 0.26, 4.01], [10.6, 6.81, 4.73], [6.51, 4.33, 0.71], [3.92, 5.84, 2.17]]}}, "density": {"method": "The volume that VASP's r²SCAN+rVV10 gave after the learned potential's quench.", "known_error": "It was 4% from the measured density (root mean square) in 45 oxide glasses and dense films.", "g_per_cm3": 5.51}, "thermal_conductivity": {"method": "Calculated by the harmonic theory of Allen and Feldman, in r²SCAN+rVV10 without spin, by our plane-wave PAW DFT code. That relaxed the cell's atoms again at its volume, to 0.003 eV/Å, and found its force constants by perturbation theory, at 500 eV and Γ. They were interpolated to 4×4×4 wavevectors, with the long-ranged forces of the Born charges. A mode's diffusivity sums its couplings to the others by the heat flux, and we gave that sum's delta function a Gaussian's standard deviation of 1 meV, which is four spacings of the lower half of the modes. The modes have Bose–Einstein statistics, and the structure is frozen at every temperature. Anharmonicity, the long free paths of sound waves, any electrons' heat and a film's interfaces are left out.", "known_error": "It usually reads low, and it failed its check on films. For about 55 bulk oxide glasses at room temperature, it gave a median 0.8 of the measured value, and 0.65 to 1.1 for eight in ten. About a quarter of those were measured as diffusivities, which we multiplied by our own heat capacities. For 19 oxide and nitride films the median was 0.8 too, but that range was 0.5 to 1.6, and it predicted the changes between one laboratory's films no better than assuming none. In–Zn and In–Ga–Zn oxides read 0.45 to 0.75, and no oxide of Hf or Zr could be checked. Other temperatures are nearly unchecked, and the cold values can be much lower still, as Si₃N₄'s was at 100 K.", "at_300_k_w_per_m_k": 0.629, "along_x_y_and_z_at_300_k_w_per_m_k": [0.602, 0.576, 0.709], "by_temperature_w_per_m_k": {"100 K": 0.381, "150 K": 0.484, "200 K": 0.55, "250 K": 0.596, "300 K": 0.629, "400 K": 0.672, "500 K": 0.696, "600 K": 0.711}}, "dielectric_response": {"method": "Perturbation theory in r²SCAN+rVV10 by our DFT code, on a shifted 2×2×2 mesh, with the ions' part from the harmonic modes at Γ. One soft mode can dominate that part in a cell.", "known_error": "These weren't themselves checked against measurements. In 356 oxide cells both constants were a median 2% above those of a method in VASP, whose static constant erred by about 25% against measured oxides. That one was 1.6 to 1.8 times too high for five of nine films with much La or Zr, and only 0.4 to 0.6 of the four highest measured constants, those of Nb₂O₅, SrTa₂O₆, LaLuO₃ and a bismuth borate.", "electronic_dielectric_constant": 3.59, "static_dielectric_constant": 10.6, "mean_born_charges_e": {"Al": 2.86, "Ge": 3.45, "O": -1.87, "W": 4.95, "Zn": 2.27}}, "run_times": ["r²SCAN+rVV10 relaxation, perturbation theory with a field and Allen–Feldman sums in our DFT code (101 atoms): 548 s on 16 vCPUs (AMD EPYC)."]}